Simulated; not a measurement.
{"step": "Si–H + H in a bond of the channel → bare Si + H₂, in a cell of charge +1", "site": "a dangling bond on Si, backed by two C and one N", "place": "0.6 Å into the 4H-SiC from interface 2, 4H-SiC(11-20) under nitrided SiO₂", "stack": "nitrided SiO₂ on 4H-SiC(11-20)", "series": ["H that takes the H off one passivated site (at H164, a dangling bond on Si, backed by two C and one N) in a stack of nitrided SiO₂ on 4H-SiC(11-20), by that H", "the step X–H + H in a bond of the channel → bare X + H₂, in a cell of charge +1 (X is the site's own atom), at the dangling bonds in a stack of nitrided SiO₂ on 4H-SiC(11-20)"], "model": "The clean cell has 251 atoms and is 10.7 × 10.1 Å in the plane. It repeats 15 Å of 4H-SiC and 12 Å of amorphous SiO₂, with no vacuum. In the plane the 4H-SiC has r²SCAN's lattice constant (a = 3.078 Å). The film is one small, fully bonded network of about 2.3 g/cm³, which stands in for the glass. Each face has seven Si–O and one C–Si bonds to the film, with six threefold N atoms in place of C. The cell is one of 48 networks that were annealed by switching bonds under a model of springs, with four H atoms on chosen sorts of site. The learned potential PET-MAD relaxed the lowest, and r²SCAN chose among eight for a low energy, a clean gap, a small field in the channel and a usual density. The cell was aged until 47 anneals and pushes with PET-MAD proposed nothing that r²SCAN put 0.01 eV lower. r²SCAN then relaxed its atoms and its period. A real interface has many local structures, and this is only one.", "method": "Plane-wave PAW DFT in our DFT code, with waves that fade out about a cutoff of 510 eV and end at 561, the one k-point (¼, ¼, ¼) and 0.01 eV of Gaussian smearing. A model of springs sketched routes for this step, with its possible partners and the sides from which they meet. A learned potential followed those, and proposed 3 routes. The meta-GGA r²SCAN took a single point at each one's top, and relaxed the ends of the lowest 2, with all atoms free in a fixed lattice. It ran a climbing-image nudged elastic band of five inner images on 2 of them, and the one with about the lowest top is given, with a preference for the named bonds and for low ends. The screened hybrid HSE06 then relaxed that route's ends and band again. The values in the double range-separated hybrid HISS are single points on HSE06's structures. A charge's periodic images are removed by this study's own solution of Komsa and Pasquarello's model for layered dielectrics. A band edge is the bulk's in the same functional, lined up by the potential in its layer. Every functional's start, top and end were solved with a search for lower electronic states. This is one step at one site of one model, and another mechanism can be lower. The energies have no vibrations, tunnelling or temperature.", "known_errors": "Against 10 measured activation energies of H₂'s reaction with dangling bonds and of the H's loss, with zero-point terms, HSE06 was 0.35 eV off on average (16% of their size). That missed our marks, but beat predicting no change between like cases. The others' mean misses were: HISS 0.36 eV (17%), r²SCAN 0.39 eV (18%). At the Si and Ge of a channel, its barriers counted from H₂ in the gas were on average 0.33 eV too low (21%), and its energies to free an H atom 0.48 eV too high (18%). Some of the measured barriers count from H₂ dissolved in the oxide, which could move that first error by 0.1 eV (6%) either way. Those are all in Si, SiGe, SiC or SiO₂, and no other material's, passivant's or step's energy was checked. In 162 cases drawn at random, a wider search from another seed found a top over 0.1 eV lower in r²SCAN for 11, by up to 1.05 eV (65% of its barrier). In 124 cases, VASP's r²SCAN barrier on the same structures differed by 0.01 eV on average (0.9%). A site alone was relaxed once from the clean stack's structure, with no search for lower forms. ", "notes": ["In HSE06 and r²SCAN H253 starts on C8 alone, and not midway in a bond.", "The two paths differ in whether C8–Si21 changes, so some of the functionals' spread may come from that."], "conventions": "The reaction energy is the end's less the start's. Each is this route's own local minimum, with the reactants or the products side by side, and their lowest form can lie well under it. Atoms keep their numbers in the clean stack, but for added ones and the site's own H, which follow those, and z runs across the layers. Each near atom is given in one periodic image, so a bond may cross the cell's edge. An IAO charge is an atom's charge in our DFT code's intrinsic atomic orbitals. This thin cell's gap is wider than the bulk's, so it can hold a carrier on atoms that it would leave in a thick layer.", "bonds_in_HSE06": {"broken": ["Si1–H252", "C8–H253"], "formed": ["H252–H253"]}, "barrier_eV": {"HSE06": 0.95, "HISS": 1.06, "r²SCAN": 0.94}, "reverse_barrier_eV": {"HSE06": 1.05, "HISS": 1.12, "r²SCAN": 1.02}, "reaction_energy_eV": {"HSE06": -0.1, "HISS": -0.07, "r²SCAN": -0.09}, "eV over the neutral dangling bond alone, H₂ in the gas and a hole at the valence edge of 4H-SiC": {"start": {"HSE06": -1.46, "HISS": -1.8, "r²SCAN": -1.03}, "top": {"HSE06": -0.51, "HISS": -0.74, "r²SCAN": -0.1}, "end": {"HSE06": -1.56, "HISS": -1.87, "r²SCAN": -1.12}}, "agreement_of_the_functionals": {"spread_of_the_barrier": "0.12 eV, or 13% of HSE06's barrier", "all_give_the_reaction_energy_one_sign": true}, "paths": {"HSE06": {"distance_along_it_angstrom": [0.0, 0.5, 1.02, 1.54, 2.1, 2.57, 3.12], "uncorrected_energy_eV": [0.0, 0.11, 0.94, 0.3, -0.02, -0.09, -0.12], "lengths_angstrom": {"Si1–H252": [1.47, 1.47, 1.59, 1.82, 1.91, 1.98, 2.01], "Si7–H253": [2.15, 2.29, 2.55, 2.85, 3.16, 3.32, 3.68], "C8–H253": [1.12, 1.13, 1.54, 2.08, 2.48, 2.72, 3.05], "H252–H253": [2.19, 1.72, 1.08, 0.78, 0.78, 0.77, 0.77]}}, "r²SCAN": {"distance_along_it_angstrom": [0.0, 0.56, 1.08, 1.66, 2.24, 2.79, 3.39], "uncorrected_energy_eV": [0.0, 0.12, 0.91, 0.25, -0.04, -0.1, -0.11], "lengths_angstrom": {"Si1–H252": [1.47, 1.48, 1.59, 1.85, 1.94, 2.05, 2.04], "Si7–H253": [2.14, 2.3, 2.56, 2.9, 3.21, 3.51, 3.7], "C8–Si21": [2.37, 2.15, 2.06, 1.97, 2.0, 2.02, 2.02], "C8–H253": [1.12, 1.14, 1.55, 2.16, 2.55, 2.84, 3.08], "H252–H253": [2.22, 1.72, 1.09, 0.78, 0.77, 0.77, 0.77]}}}, "hydrogen's_vibrations_in_r²SCAN": {"moving_atoms_with_all_others_held": ["H252", "H253"], "harmonic_modes_per_cm": {"start": [756, 799, 843, 873, 2238, 2643], "top": ["1322i", 577, 1007, 1095, 1763, 1909], "end": [274, 386, 414, 618, 809, 3972]}, "zero_point_energy_to_add_eV": {"barrier": {"H": -0.112, "D": -0.079}, "reverse_barrier": {"H": -0.007, "D": -0.005}, "reaction_energy": {"H": -0.104, "D": -0.074}}}, "rates": {"about": "Estimates as (kT/h) exp(−barrier/kT), with any zero-point term above, and with no entropy or tunnelling. They are for atoms that already lie as at that end, so the supply of a reactant isn't in them. A barrier under 0.15 eV has none, nor has a path with no top between its ends, or an end that is held or that lies over a dip. The isotope ratio is from the harmonic partition functions of the modes above. An error of 0.1 eV is a factor of 18 at 125 °C, and of 6 at 400 °C.", "forward at 125 °C": {"log10_per_second": {"HSE06": 2.3, "HISS": 0.9, "r²SCAN": 2.4}, "spread_in_decades": 1.5, "rate_over_that_with_D_for_every_moving_H": 2.8}, "forward at 400 °C": {"log10_per_second": {"HSE06": 6.9, "HISS": 6.0, "r²SCAN": 6.9}, "spread_in_decades": 0.9, "rate_over_that_with_D_for_every_moving_H": 2.0}, "reverse at 125 °C": {"log10_per_second": {"HSE06": -0.3, "HISS": -1.2, "r²SCAN": 0.1}, "spread_in_decades": 1.3, "rate_over_that_with_D_for_every_moving_H": 1.8}, "reverse at 400 °C": {"log10_per_second": {"HSE06": 5.3, "HISS": 4.8, "r²SCAN": 5.6}, "spread_in_decades": 0.8, "rate_over_that_with_D_for_every_moving_H": 1.8}}, "electrons_in_HSE06": {"gap of 4H-SiC, eV": 3.13, "start": {"iao_charges": {"H252": -0.1, "H253": 0.28, "Si1": 1.04, "Si7": 1.38, "C8": -1.08}}, "top": {"iao_charges": {"H252": -0.03, "H253": 0.24, "Si1": 1.16, "Si7": 1.36, "C8": -1.08}, "localised orbitals over the valence edge of 4H-SiC": [{"eV": 3.2, "spin": "both", "filling": 0.0, "largest_shares": {"H253": 0.11, "Si21": 0.08, "Si1": 0.07, "H252": 0.07}}]}, "end": {"iao_charges": {"H252": 0.1, "H253": 0.08, "Si1": 1.24, "Si7": 1.37, "C8": -1.08}, "localised orbitals over the valence edge of 4H-SiC": [{"eV": 2.93, "spin": "both", "filling": 0.0, "largest_shares": {"Si1": 0.23, "Si21": 0.06, "Si33": 0.06, "H253": 0.05}}]}}, "ends_in_HSE06": {"start": [{"atom": "H252", "bonds_angstrom": {"Si1": 1.472}}, {"atom": "H253", "bonds_angstrom": {"C8": 1.123}}, {"atom": "Si1", "bonds_angstrom": {"H252": 1.472, "N2": 1.746, "C20": 1.872, "C8": 2.01}, "bond_angles_degrees": [103.4, 107.3, 109.6, 109.6, 110.5, 116.2]}, {"atom": "Si7", "bonds_angstrom": {"O250": 1.655, "N6": 1.751, "C26": 1.871, "C8": 2.011}, "bond_angles_degrees": [106.0, 107.2, 109.4, 110.2, 111.7, 112.1]}, {"atom": "C8", "bonds_angstrom": {"H253": 1.123, "Si176": 1.981, "Si1": 2.01, "Si7": 2.011, "Si21": 2.278}}], "end": [{"atom": "H252", "bonds_angstrom": {"H253": 0.773}}, {"atom": "H253", "bonds_angstrom": {"H252": 0.773}}, {"atom": "Si1", "bonds_angstrom": {"N2": 1.713, "C20": 1.827, "C8": 1.852}, "bond_angles_degrees": [112.1, 115.5, 121.7]}, {"atom": "Si7", "bonds_angstrom": {"O250": 1.661, "N6": 1.763, "C26": 1.898, "C8": 1.988}, "bond_angles_degrees": [104.8, 105.4, 107.3, 110.4, 113.0, 115.5]}, {"atom": "C8", "bonds_angstrom": {"Si1": 1.852, "Si176": 1.932, "Si7": 1.988, "Si21": 2.005}, "bond_angles_degrees": [96.9, 100.2, 107.7, 112.9, 116.6, 118.5]}]}, "near_atoms_in_HSE06_angstrom": {"start": {"H253": [0.63, -0.36, -0.13], "H252": [-1.39, 0.5, -0.1], "C8": [1.14, -0.06, 0.82], "Si1": [-0.65, 0.8, 1.13], "O245": [0.06, -1.07, -2.1], "Si176": [2.41, 0.88, -0.38], "Si7": [1.15, -2.05, 1.09], "O193": [1.96, 0.65, -1.9], "Si177": [0.67, 0.26, -2.8], "N2": [-0.65, 2.53, 1.33], "N6": [-0.5, -2.61, 1.32], "C20": [-1.48, 0.0, 2.61], "O229": [-0.47, 1.37, -2.71], "O250": [1.7, -2.81, -0.27], "O213": [2.42, 2.47, -0.07], "Si21": [2.12, 0.67, 2.75], "Si19": [-1.43, -1.9, 2.64], "O207": [-3.21, -1.81, -0.13], "O223": [3.92, 0.32, -0.1], "O210": [-2.85, 2.96, -0.33], "Si11": [-2.24, 3.28, 1.14], "Si17": [0.29, 3.16, 2.68], "C26": [2.12, -2.55, 2.61], "Si29": [-3.27, 0.66, 2.65], "Si33": [-0.61, 0.63, 4.19], "Si191": [1.14, -4.11, -1.15], "Si5": [-0.58, -4.38, 1.23]}, "top, those over 0.1 Å from the start": {"H253": [0.0, 0.0, 0.0], "H252": [-1.03, 0.31, -0.15], "C8": [1.2, -0.02, 0.96], "Si1": [-0.54, 0.82, 1.28]}, "end, those over 0.1 Å from the start": {"H253": [-1.63, 0.15, -0.12], "H252": [-1.34, 0.77, -0.48], "C8": [1.2, 0.0, 1.0], "Si1": [-0.44, 0.8, 1.31], "O245": [-0.07, -1.11, -2.09], "Si176": [2.33, 0.84, -0.31], "O193": [1.87, 0.58, -1.83], "Si177": [0.6, 0.21, -2.74]}}, "other_routes_in_r²SCAN": ["Its top lies 0.03 eV over the given one's."], "run_times": ["r²SCAN relaxation in our DFT code (251 atoms): 35 s on 16 vCPUs (AMD EPYC).", "r²SCAN single point with a search for lower states in our DFT code, 5 runs (250 to 252 atoms): 76 to 215 s each on 16 vCPUs (AMD EPYC, AMD EPYC 9755, Intel Xeon, Intel Xeon 6975P-C).", "sketches of the reaction's routes from a model of springs: 3 s on 2 vCPUs (AMD EPYC).", "searches for saddles and their ends with a learned potential, and not DFT (252 atoms): 33 s on one shared H100.", "r²SCAN single point in our DFT code, 3 runs (252 atoms): 25 to 74 s each on 16 vCPUs (AMD EPYC, Intel Xeon).", "r²SCAN relaxation of a reaction's end in our DFT code, 5 runs (250 to 252 atoms): 49 to 109 s each on 16 vCPUs (AMD EPYC).", "r²SCAN elastic band in our DFT code, 2 runs (252 atoms): 1,669 to 1,775 s each on 16 vCPUs (Intel Xeon).", "HSE06 relaxation in our DFT code (251 atoms): 246 s on 16 vCPUs (AMD EPYC).", "HSE06 single point with a search for lower states in our DFT code, 2 runs (250 to 251 atoms): 24 to 25 s each on one H200.", "HSE06 relaxation of a reaction's end in our DFT code, 2 runs (252 atoms): 287 to 471 s each on 16 vCPUs (AMD EPYC, AMD EPYC 9755).", "HSE06 elastic band in our DFT code (252 atoms): 2,676 s on 16 vCPUs (Intel Xeon).", "HSE06 single point with a search for lower states in our DFT code, 3 runs (252 atoms): 764 to 981 s each on 16 vCPUs (AMD EPYC).", "HSE06 relaxation of a reaction's end in our DFT code (250 atoms): 14 s on one H200.", "HISS single point with a search for lower states in our DFT code, 3 runs (252 atoms): 652 to 1,015 s each on 16 vCPUs (AMD EPYC).", "HISS single point with a search for lower states in our DFT code, 2 runs (250 to 251 atoms): 45 to 59 s each on one H200.", "r²SCAN displacements of hydrogen in our DFT code, 3 runs (252 atoms): 383 to 431 s each on 16 vCPUs (AMD EPYC 9755, Intel Xeon, Intel Xeon 6975P-C)."]}